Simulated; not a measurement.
{"formula": "HfAu8Zn2", "space_group": "C2/m", "property": "plasma frequency and Fermi velocity", "method": {"name": "r²SCAN", "program": "The DFT code and BoltzTraP2 26.3.1", "known_error": "In our tests on 28 metals, its plasma frequencies missed the measured ones by 13% in the median and were mostly too high, most of all in the magnets Fe and FeSn, at 1.7 and 2.6 times the measured."}, "notes": ["BoltzTraP2 interpolated the bands from 896 irreducible k-points. The sums over the Fermi surface are at 300 K, without spin–orbit coupling. The plasma frequency is Drude's, unscreened. All electrons are taken to have one mean free path λ, which isn't calculated. Correlations that make electrons heavier are left out."], "structure": {"cell": {"a": 14.609, "b": 4.034, "c": 6.679, "beta": 107.22}, "sites": [["Hf", "2a", 0, 0, 0], ["Au", "4i", 0.1072, 0, 0.4581], ["Au", "4i", 0.1788, 0, 0.9088], ["Au", "4i", 0.3574, 0, 0.8043], ["Au", "4i", 0.4587, 0, 0.2728], ["Zn", "4i", 0.2774, 0, 0.3443]], "relaxed_in": "r²SCAN", "starting_structure": "a calculated one from the Alexandria database"}, "values": {"plasma_frequency_eV": 4.45, "rms_fermi_velocity_1e5_m_per_s": 6.9, "resistivity_times_mean_free_path_1e-16_ohm_m2": 18.2, "lowest_plasma_frequency_eV": 3.84, "highest_plasma_frequency_eV": 4.79, "resistivity_times_mean_free_path_along_best_axis_1e-16_ohm_m2": 15.5, "resistivity_times_mean_free_path_along_worst_axis_1e-16_ohm_m2": 23.4}, "ground_state": {"method": "r²SCAN", "program": "dft", "energy_above_hull_meV_per_atom": 29, "magnetic_order": "none"}, "notes_on_the_results": {"notes": ["The plasma frequency is 4.79 eV at 29° from the normal to the ab plane, 4.65 along b and 3.84 at 8° from [10−1], with a root mean square of 4.45. On their own k-mesh, these sums have 0.27 states per eV and atom at the Fermi level.", "The resistivity times λ is 15.5 × 10⁻¹⁶ Ω m² at 31° from the normal to the ab plane, 17.4 along b and 23.4 at 10° from [10−1], with a harmonic mean of 18.2."]}, "run_times": {"this_property": ["r²SCAN single point with band energies, 5 runs (11 atoms, 240 k-points): from 15 s (bands at 121 k-points) to 30 s (bands at 896 k-points) on 16 vCPUs (AMD EPYC), summing to 1.9 min.", "BoltzTraP2, band interpolation and Boltzmann transport, 3 runs (11 atoms): from 7 s (6 bands, 121 irreducible k-points) to 9 s (5 bands, 313 irreducible k-points) on 4 vCPUs (AMD EPYC), summing to 24 s.", "Together these used 32 vCPU-minutes."]}}